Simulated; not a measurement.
{"formula": "Y2ZnS", "space_group": "Cmcm", "property": "orbital make-up of the electronic states", "method": {"name": "r²SCAN, with Löwdin's projections of the states", "program": "our DFT code", "known_error": "In our tests on 61 crystals, our DFT code and VASP agreed within 0.05 eV on a centre and 1 point on a share nine times in ten, but another choice of orbitals often changes a share by 10 to 60% of itself, and typically moves a centre by 0.1 eV, or by 0.3 for an early metal's d and 0.7 for a metal's p."}, "notes": ["Our DFT code projects the states on free atoms' orbitals, made orthogonal by Löwdin's method, and our own script averages over energy, so counts and shares are approximate.", "A shell's centre is the mean energy of the middle 80% of its filled states, over all its element's atoms, and its marks are the means around their 10% and 90% points. Its count includes its share of the bonds, so a formally empty shell has one too.", "In our tests against measurement (in arXiv:1505.05245 and arXiv:2007.11150), r²SCAN put the d states of Zn and Cd 1.6 to 3.2 eV too high.", "Energies are from the Fermi level, and states are counted down to −17 eV. A shell may have gaps between its marks, so its centre is a mean and needn't be a level. Weight in a distant band can pull a mark far out, and the centre too.", "Densities of states are of both spins, and are converged to about 5%, except beside narrow peaks and in dips. Those at the Fermi level are averaged over about 0.1 eV, so beside a steep edge they take in its tail.", "The rest of the states lies in shells that aren't named, such as most elements' outer s, or in no orbital, as between the atoms. Most metals' empty p shells aren't projected on, so their neighbours' counts and shares take in part of that weight.", "The d shell of Y is wide enough to take in part of the neighbours' states, so its weight in the filled states and at the Fermi level can be too high."], "structure": {"cell": {"a": 3.941, "b": 22.415, "c": 4.05}, "sites": [["Y", "4c", 0, 0.0722, 0.25], ["Y", "4c", 0, 0.3154, 0.25], ["Zn", "4c", 0, 0.4624, 0.25], ["S", "4c", 0, 0.1936, 0.25]], "relaxed_in": "r²SCAN", "starting_structure": "a calculated one from the Alexandria database"}, "values": {"filled_shells": {"Y 4d": {"electrons_per_atom": 2.3, "centre_eV": -2.41, "lower_mark_eV": -7.6, "upper_mark_eV": -0.2}, "Zn 3d": {"electrons_per_atom": 9.9, "centre_eV": -7.23, "lower_mark_eV": -7.5, "upper_mark_eV": -7.0}, "S 3p": {"electrons_per_atom": 4.7, "centre_eV": -5.2, "lower_mark_eV": -6.2, "upper_mark_eV": -4.4}}, "states_at_the_fermi_level_per_eV_per_atom": 0.58, "mean_states_per_eV_per_atom_in_ranges_from_the_fermi_level": {"−1.5 to 0 eV": 0.58, "−0.3 to 0 eV": 0.61, "0 to 0.3 eV": 0.47, "0 to 1.5 eV": 0.61}, "shares_at_the_fermi_level_percent": {"Y 4d": 76, "S 3p": 2, "Zn 3d": 1, "the rest": 21}, "states_at_the_fermi_level_per_eV_per_atom_of_its_element": {"Y 4d": 0.88, "Zn 3d": 0.02, "S 3p": 0.051}}, "ground_state": {"method": "r²SCAN", "program": "our DFT code", "energy_above_hull_meV_per_atom": 0, "magnetic_order": "none"}, "notes_on_the_results": {"notes": ["Within 1.5 eV of the Fermi level the density of states, per eV and atom and averaged over about 0.1 eV, is highest (0.81) at +0.55 eV. Within 1.5 eV of the Fermi level it is lowest (0.22) at the lower end of that range."]}, "run_times": {"this_property": ["Our DFT code, r²SCAN single point with density of states (8 atoms, 9×9×9 k-mesh, 4,624-point k-mesh for the density of states): 35 s on 16 vCPUs (AMD EPYC)."]}}